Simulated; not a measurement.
{"formula": "AgSO3F", "space_group": "C2/m", "property": "band gap under pressure", "method": {"name": "r²SCAN+rVV10, from cells of slightly less and more volume with the shape and atoms relaxed, at 0 K", "program": "dft", "known_error": "In our tests of r²SCAN on nine mostly stiff crystals without moments, the gap's dE/d ln V was on average 1.0 eV from the measured one and its dE/dP 7 meV per GPa, though a soft crystal's error per GPa can be many times that."}, "notes": ["Its molecules, chains or layers are only weakly bound to one another, so the modulus, and any slope per GPa, is rough.", "The remaining notes are on the crystal's structure and ground state.", "r²SCAN+rVV10 puts Cu's and Ag's filled d levels too high, so such a compound's gap is typically 0.8 to 1.5 eV too narrow, and can close."], "caution": "Some of these results are doubtful; see the notes after them.", "values": {"gap_slope_with_pressure_meV_per_GPa": -13.4, "gap_slope_with_log_volume_eV": 0.34, "least_direct_gap_slope_with_log_volume_eV": 0.03, "hydrostatic_bulk_modulus_GPa": 25.8}, "structure": {"cell": {"a": 9.237, "b": 7.799, "c": 4.599, "beta": 99.46}, "sites": [["Ag", "4g", 0, 0.2517, 0], ["S", "4i", 0.273, 0, 0.3669], ["O", "4i", 0.116, 0, 0.2631], ["O", "8j", 0.1532, 0.3425, 0.6859], ["F", "4i", 0.2843, 0, 0.7172]], "relaxed_in": "r²SCAN+rVV10", "starting_structure": "a calculated one from the Open Quantum Materials Database"}, "ground_state": {"method": "r²SCAN+rVV10", "program": "dft", "energy_above_hull_meV_per_atom": 20, "band_gap_eV": 3.15, "magnetic_order": "none"}, "notes_on_the_results": {"notes": ["With 2% less and more volume (steps of 0.02 in ln V), and the shape and atoms relaxed, the pressure changes by +0.56 and −0.47 GPa, which is a bulk modulus of 25.8 GPa. Each 1% of volume changes a by 0.49%, b by 0.22% and c by 0.31%, and the angles too.", "The r²SCAN+rVV10 gap changes by −6 meV when squeezed and by +8 meV when stretched, so dE/d ln V is 0.34 eV and dE/dP is −13.4 meV per GPa.", "The least direct gap changes by +1 meV when squeezed and by +2 meV when stretched, so its dE/d ln V is 0.03 eV and its dE/dP is −1.1 meV per GPa. The two sides differ, so that slope is rough.", "In this method a strain lowers the structure's energy, so it is mechanically unstable, and these results are for it with its symmetry kept.", "A slope of under 1 eV in the volume is within the method's error, so even its sign is unsure.", "The remaining notes are on the crystal's structure and ground state.", "The crystal lies 20 meV per atom above another structure of this formula, one from the Materials Project in space group P2_1."]}, "run_times": {"this_property": ["r²SCAN+rVV10 relaxation in a fixed cell, 9 runs (12 atoms, 252 k-points): from 9 s (1 step) to 18 s (7 steps) on 16 vCPUs, summing to 2.0 min.", "r²SCAN+rVV10 single point with band energies (12 atoms, 64 k-points, bands at 46 k-points): 9 s on 4 vCPUs (AMD EPYC).", "r²SCAN+rVV10 single point with band energies, 2 runs (12 atoms, bands at 78 k-points): 6 s (64 k-points) and 12 s (60 k-points) on 16 vCPUs.", "Together these used 37 vCPU-minutes."]}}